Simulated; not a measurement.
{"formula": "La6Ir2PtAu3", "space_group": "C2/m", "property": "optical response and colour of a metal", "method": {"name": "r²SCAN", "program": "dft", "known_error": "In our tests on 21 metals, its reflectance near 633 nm missed the measured one by 4 percentage points in the median, but by 19 to 28 in copper, TiN and AuAl₂, and in an earlier test by 38 in VN."}, "notes": ["The spectrum is that of independent particles, without local fields or spin–orbit coupling. The free electrons' damping isn't calculated, but taken as 0.1 eV. The transitions between bands are smeared by 0.1 eV, and their lifetimes, which would smooth peaks and dips, are left out.", "A reflectance is a flat surface's at normal incidence, and the colour is that of its mirror reflection in daylight. They and ε are means over polarisations. The film is free-standing and has that mean ε, and the sunlight is AM1.5G. The sphere is far smaller than the wavelength, and a value for a range is a mean over photon energy. The dip is the lowest clear local minimum from 390 to 750 nm, and its place is only rough.", "r²SCAN puts the filled d bands of Au too high, so any transitions from them begin too low, in a true metal by some tenths of an eV. r²SCAN misplaces the f levels of La, so the transitions from or to them are unreliable.", "The lowest plasmon is taken as the first energy at which ε₁ rises through zero with an ε₂ under 2, or under 5 if that zero is sharp. The strongest peak of energy loss can lie far higher."], "structure": {"cell": {"a": 7.382, "b": 12.774, "c": 7.583, "beta": 108.95}, "sites": [["La", "4i", 0.2695, 0, 0.7813], ["La", "8j", 0.2459, 0.1712, 0.2239], ["Ir", "4g", 0, 0.3325, 0], ["Pt", "2a", 0, 0, 0], ["Au", "2d", 0, 0.5, 0.5], ["Au", "4h", 0, 0.1608, 0.5]], "relaxed_in": "r²SCAN", "starting_structure": "a calculated one from the Alexandria database"}, "values": {"unscreened_plasma_energy_of_free_electrons_eV": 3.55, "least_unscreened_plasma_energy_over_polarisations_eV": 3.41, "polarisation_of_plasmon_and_onset": "in the direction in which the crystal conducts best", "lowest_plasmon_eV": 2.35, "interband_onset_eV": null, "width_of_clear_window_above_plasmon_eV": 0.0, "reflectance_percent": {"450 nm": 32, "550 nm": 60, "633 nm": 74, "650 nm": 73}, "permittivity_at_633_nm": {"ε1": -16, "ε2": 15}, "dip_in_reflectance": {"wavelength_nm": 490, "reflectance_percent": 27}, "interband_ε2": {"0.5 eV": 46, "0.75 eV": 19, "1 eV": 22, "1.25 eV": 28, "1.5 eV": 33, "2 eV": 13, "3 eV": 11, "5 eV": 7.1}, "plasmonic_quality_−ε1/ε2_at_633_nm": 1.0, "colour_CIELAB": {"L*": 80, "a*": 13, "b*": 30, "C*": 32}, "sunlight_absorbed_by_an_opaque_piece_percent": 43, "daylight_through_a_10_nm_film_percent": 49, "width_of_hyperbolic_range_eV": 0.0, "absorption_of_a_small_sphere_in_water_um2_per_um3": {"400 to 700 nm": 21, "700 to 1350 nm": 4.5}, "mean_interband_ε2_from_800_to_2500_nm": 27}, "ground_state": {"method": "r²SCAN", "program": "dft", "energy_above_hull_meV_per_atom": 29, "magnetic_order": "none"}, "notes_on_the_results": {"notes": ["The free electrons' plasma energy is 3.55 eV (3.8 nearly perpendicular to the ab plane, 3.4 at 5° from a and 3.4 along b). The plasmon is given for light polarised in the direction in which the crystal conducts best. That polarisation's ε₁ first rises through zero at 0.85 eV, but with an ε₂ of 17 that is too damped to count as a plasmon. The lowest zero that is sharp, or has little loss, is the plasmon at 2.35 eV.", "Up to 8 eV, the mean ε₂ of the transitions between bands has local peaks of 33 at 1.6 eV and 16 at 3.4 eV. For light polarised in the direction in which the crystal conducts best, the ε₂ of the transitions between bands is already over 1 at 0.3 eV, the lowest energy that is looked at, so no onset is given. It is over 1 at the plasmon, so no clear window, in which it would stay under 1, opens there.", "At 633 nm, depending on the polarisation, the reflectance runs from 73 to 76%, a contrast of 3 points.", "Between 0.5 and 5 eV, a small sphere of it in water absorbs with its most prominent peak at 2.32 eV, where its cross-section for each volume is 51 μm² per μm³ and ε is −3.8 + 4.3i for the polarisation that absorbs most. By 5 eV that cross-section has risen further, to 76. The sphere's plasmon needs ε₁ near −3.5 and a small ε₂.", "From 2.35 eV to 2.45 eV, ε₁ is negative for one polarisation and positive for another, and that is the widest of several such stretches. But to count as hyperbolic it has to be larger in size than ε₂ in both, and no such range is 0.05 eV wide. Within that stretch it comes nearest at 2.40 eV, where ε is −1.2 + 4.2i along b and 1.3 + 5.2i perpendicular to the ab plane."]}, "run_times": {"this_property": ["r²SCAN single point with independent-particle optics (12 atoms, 192 k-points, 269 bands, k·p interpolation between the k-points): 2.9 min on 16 vCPUs (AMD EPYC)."]}}